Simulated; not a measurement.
{"formula": "Mg4Ta2O9", "space_group": "P-3c1", "property": "the optical frequencies, with the atoms that move in each", "method": {"name": "lattice dynamics at Γ, starting from the crystal as relaxed in PBE+D3", "program": "our DFT code", "run_in": "PBE+D3", "as_run": ["Our DFT code calculated the vibrations at Γ by perturbation theory in PBE+D3, for the relaxed crystal."], "in_general": "The harmonic frequencies at the zone centre of the primitive cell are calculated in the ground state's own method and magnetic order, for a metal or an insulator. They leave out the longitudinal shift, anharmonicity and the rest of the zone, so they can't show that a crystal is stable. Against 15 or more crystals' measurements, r²SCAN's and HSE06's highest frequency was typically 2 or 3% off, more if soft. Our DFT code gives the force constants, or VASP the forces on displaced atoms, from which our own scripts take them. The scripts impose the crystal's symmetry and the acoustic sum rule, and find the modes."}, "notes": ["Our DFT code calculated the vibrations at Γ by perturbation theory in PBE+D3, for the relaxed crystal."], "values": {"lowest_optical_vibration_at_Γ_in_cm⁻¹": 74, "highest_vibration_at_Γ_without_the_longitudinal_shift_in_cm⁻¹": 800}, "structure": {"cell": {"a": 5.17, "c": 14.049}, "sites": [["Mg", "4d", "1/3", "2/3", 0.0168], ["Mg", "4d", "1/3", "2/3", 0.3091], ["Ta", "4c", 0, 0, 0.1425], ["O", "6f", 0.2893, 0, 0.25], ["O", "12g", 0.0283, 0.3471, 0.9154]], "relaxed_in": "PBE+D3", "starting_structure": "a measured one from the Crystallography Open Database"}, "notes_on_the_results": {"notes": ["Optical vibrations at Γ in cm⁻¹, each with the element that has the largest share of its kinetic energy: 74 (×2, 71% Ta), 80 (×2, 66% Ta), 114 (×2, 89% Ta), 117 (85% Ta), 185 (71% Ta), 188 (58% Mg), 192 (60% Ta), 208 (62% Mg), 210 (×2, 55% O), 215 (88% Mg), 231 (×2, 46% Mg), 244 (60% Mg), 247 (×2, 90% O), 257 (×2, 85% O), 268 (85% Mg), 282 (77% O), 292 (×2, 60% O), 297 (×2, 55% Mg), 300 (×2, 50% Mg), 311 (×2, 49% Mg), 316 (84% Mg), 317 (×2, 61% O), 323 (70% Mg), 327 (×2, 56% O), 346 (69% Mg), 355 (×2, 82% Mg), 355 (×2, 79% Mg), 357 (87% O), 368 (84% O), 375 (×2, 80% O), 375 (×2, 67% Mg), 385 (97% O), 390 (81% O), 396 (×2, 55% O), 405 (82% O), 408 (×2, 76% O), 412 (×2, 67% O), 424 (×2, 79% O), 431 (98% O), 447 (95% O), 461 (96% O), 471 (×2, 94% O), 472 (×2, 94% O), 501 (67% O), 571 (×2, 95% O), 572 (×2, 95% O), 602 (80% O), 612 (×2, 94% O), 615 (×2, 93% O), 620 (97% O), 625 (94% O), 662 (×2, 95% O), 663 (×2, 94% O), 680 (86% O), 747 (99% O), 794 (93% O), 797 (96% O), 800 (97% O). In a polar crystal these are the transverse frequencies.", "Each element's frequency in cm⁻¹, if one of its atoms moved in every primitive cell, all in step, with the other atoms held, as a root mean square over sites and directions: Mg 329, Ta 226 and O 485. The root mean square of all the frequencies at Γ, with the three acoustic ones as zero, is 420 cm⁻¹."]}, "run_times": {"this_calculation": ["Our DFT code, PBE+D3 DFPT Γ-point phonons with their ground state (30 atoms, 36 k-points): 87 s on 16 vCPUs (AMD EPYC)."]}}